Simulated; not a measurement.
{"formula": "BaMg2Zn4Al", "space_group": "R-3m", "property": "electric field gradients and quadrupole couplings", "method": {"name": "r²SCAN", "program": "dft", "known_error": "In our tests on 74 crystals, 83 quadrupole couplings of various elements lay typically 10% from the measured ones, and within 25% four times in five, though small ones can be far off."}, "notes": ["The gradients are for atoms at rest. Vzz is the tensor's principal value of largest size. A coupling is the size of eQVzz/h, for the isotope's tabulated quadrupole moment Q (Stone, IAEA, INDC(NDS)-0833, 2021). A site's number counts its element's sites in the structure's order."], "caution": "Some of these results are doubtful; see the notes after them.", "values": {"sites": {"Ba": {"Vzz_1e21_V_per_m2": -5.23, "asymmetry": 0.0, "isotope": "137Ba", "quadrupole_coupling_size_MHz": 29.8, "highest_NQR_line_MHz": 14.9}, "Mg": {"Vzz_1e21_V_per_m2": 0.99, "asymmetry": 0.0, "isotope": "25Mg", "quadrupole_coupling_size_MHz": 4.74, "highest_NQR_line_MHz": 1.42}, "Zn1": {"Vzz_1e21_V_per_m2": 1.88, "asymmetry": 0.0, "isotope": "67Zn", "quadrupole_coupling_size_MHz": 5.55, "highest_NQR_line_MHz": 1.67}, "Zn2": {"Vzz_1e21_V_per_m2": -2.41, "asymmetry": 0.0, "isotope": "67Zn", "quadrupole_coupling_size_MHz": 7.11, "highest_NQR_line_MHz": 2.13}, "Al": {"Vzz_1e21_V_per_m2": -1.88, "asymmetry": 0.0, "Vzz_axis": "along c (towards a neighbouring Zn)", "isotope": "27Al", "quadrupole_coupling_size_MHz": 6.67, "highest_NQR_line_MHz": 2.0}}}, "structure": {"cell": {"a": 4.512, "c": 29.748}, "sites": [["Ba", "3a", 0, 0, 0], ["Mg", "6c", 0, 0, 0.2298], ["Zn", "6c", 0, 0, 0.1274], ["Zn", "6c", 0, 0, 0.4113], ["Al", "3b", 0, 0, 0.5]], "relaxed_in": "r²SCAN", "starting_structure": "a calculated one from the Alexandria database"}, "ground_state": {"method": "r²SCAN", "program": "dft", "energy_above_hull_meV_per_atom": 130, "magnetic_order": "none"}, "notes_on_the_results": {"notes": ["By Löwdin's projections, Al's p orbital along the axis of Vzz holds 1.26 electrons, and the two across it 1.14 each on average. These counts move charge from anions to cations, so they compare only between sites with like neighbours, and to about 0.03 electron. In our tests an imbalance of under 0.2 electron followed the gradient poorly.", "At Ba, Mg, Zn1 and Zn2, a coarser mesh of k-points may change the gradient by up to a quarter, or by 0.04 × 10²¹ V/m² where it is small."]}, "run_times": {"this_property": ["r²SCAN single point with electric field gradients, 2 runs (8 atoms): 6 s (1,323 k-points) and 21 s (2,700 k-points) on 16 vCPUs (Intel Xeon).", "r²SCAN single point (8 atoms, 578 k-points): 20 s on 4 vCPUs (Intel Xeon).", "Together these used 8.5 vCPU-minutes."]}}